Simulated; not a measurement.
{"formula": "Mg2MnPd6", "space_group": "P4_2/mnm", "property": "orbital make-up of the electronic states", "method": {"name": "r²SCAN, with Löwdin's projections of the states", "program": "our DFT code", "known_error": "In our tests on 61 crystals, our DFT code and VASP agreed within 0.05 eV on a centre and 1 point on a share nine times in ten, but another choice of orbitals often changes a share by 10 to 60% of itself, and typically moves a centre by 0.1 eV, or by 0.3 for an early metal's d and 0.7 for a metal's p."}, "notes": ["Our DFT code projects the states on free atoms' orbitals, made orthogonal by Löwdin's method, and our own script averages over energy, so counts and shares are approximate.", "A shell's centre is the mean energy of the middle 80% of its filled states, over all its element's atoms, and its marks are the means around their 10% and 90% points. Its count includes its share of the bonds, so a formally empty shell has one too.", "Energies are from the Fermi level, and states are counted down to −12 eV. A shell may have gaps between its marks, so its centre is a mean and needn't be a level. Weight in a distant band can pull a mark far out, and the centre too.", "Densities of states are of both spins, and are converged to about 5%, except beside narrow peaks and in dips. Those at the Fermi level are averaged over about 0.1 eV, so beside a steep edge they take in its tail.", "The remaining notes are on the crystal's structure and ground state.", "r²SCAN can give a metal moments that are too large, or that the real one lacks, and can choose the wrong order."], "caution": "Some of these results are doubtful; see the notes after them.", "values": {"filled_shells": {"Mn 3d": {"electrons_per_atom": 5.5, "centre_eV": -3.09, "lower_mark_eV": -4.7, "upper_mark_eV": -1.2}, "Pd 4d": {"electrons_per_atom": 9.5, "centre_eV": -2.74, "lower_mark_eV": -4.5, "upper_mark_eV": -1.1}}, "states_at_the_fermi_level_per_eV_per_atom": 0.34, "mean_states_per_eV_per_atom_in_ranges_from_the_fermi_level": {"−1.5 to 0 eV": 1.0, "−0.3 to 0 eV": 0.31, "0 to 0.3 eV": 0.35, "0 to 1.5 eV": 0.32}, "shares_at_the_fermi_level_percent": {"Pd 4d": 46, "Mn 3d": 7, "the rest": 47}, "states_at_the_fermi_level_per_eV_per_atom_of_its_element": {"Mn 3d": 0.2, "Pd 4d": 0.23}}, "structure": {"cell": {"a": 8.151, "c": 4.104}, "sites": [["Mg", "4f", 0.3072, 0.3072, 0], ["Mn", "2a", 0, 0, 0], ["Pd", "4g", 0.3606, 0.6394, 0], ["Pd", "8i", 0.0197, 0.6706, 0]], "relaxed_in": "r²SCAN", "starting_structure": "a calculated one from the Alexandria database"}, "ground_state": {"method": "r²SCAN", "program": "our DFT code", "energy_above_hull_meV_per_atom": 20, "magnetic_order": "ferromagnetic", "kind_of_order_is_decided_in_this_method": false}, "notes_on_the_results": {"notes": ["Within 1.5 eV of the Fermi level the density of states, per eV and atom and averaged over about 0.1 eV, is highest (1.74) at the lower end of that range. Within 1.5 eV of the Fermi level it is lowest (0.23) at +0.70 eV.", "The rest of the states lies in shells that aren't named, such as most elements' outer s, or in no orbital, as between the atoms. At the Fermi level it is so large that the named shells are a poor description. Most metals' empty p shells aren't projected on, so their neighbours' counts and shares take in part of that weight.", "The remaining notes are on the crystal's structure and ground state.", "The magnetic order is undecided, since the lowest states are too close to rank with confidence."]}, "run_times": {"this_property": ["Our DFT code, r²SCAN single point with density of states (18 atoms, 225 k-points, 1,024-point k-mesh for the density of states, spin-polarised): 72 s on 16 vCPUs (AMD EPYC)."]}}